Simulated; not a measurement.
{"formula": "Y2IrPd3Ge4", "space_group": "P4mm", "property": "relaxed structure and formation energy", "method": {"name": "r²SCAN", "program": "dft", "known_error": "On alloys and other crystals with few anions or none in our tests, it missed measured formation enthalpies by 0.05 eV per atom and volumes by 1.5% on average. Its competing phases and elements may have used any of our builds. Put on one zero, their energies agreed within 0.13 meV per atom in nine of ten, but about one magnetic run in fifty ended in another state."}, "notes": ["A learned potential took the relaxation's first steps, and DFT finished it. No distortion of lower symmetry was looked for, except any that an order of spins or orbitals brings, so the crystal may be unstable against one.", "The values with spin–orbit coupling rest on a further run, with no atom moved. All the others leave it out.", "The hull is built from a list of measured and predicted phases of these elements, in the same method. Most of those were relaxed by a learned potential and then loosely by DFT, which in a few left the potential's cell as it was.", "In our tests the cohesive energies of 22 transition metals missed by 0.4 eV per atom on average, and a compound carries its elements' errors in proportion.", "The states at the Fermi level are averaged over about 0.1 eV.", "A label such as Y1 counts that element's sites, in the structure's order.", "Our list of phases has no other structure of this formula, so none was compared."], "values": {"formation_energy_eV_per_atom": -0.812, "energy_above_hull_meV_per_atom": 29, "cohesive_energy_eV_per_atom": 5.13, "band_gap_eV": 0.0, "states_at_fermi_level_per_eV_per_atom": 0.48, "unenhanced_sommerfeld_coefficient_mJ_per_K2_per_mol_of_atoms": 1.13, "density_g_per_cm3": 8.94, "volume_Å3_per_atom": 18.2, "magnetic_order": "none", "formation_energy_with_spin_orbit_eV_per_atom": -0.808, "band_gap_with_spin_orbit_eV": 0.0, "states_at_fermi_level_with_spin_orbit_per_eV_per_atom": 0.48, "dimensions_of_bonding": 3, "is_polar": true, "nearest_neighbours_Å": {"Ir–Ge": 2.4, "Pd–Ge": 2.42, "Y–Pd": 3.22, "Y–Ge": 3.23}, "neighbours": {"Y1": "8 Pd (4 at 3.22 and 4 at 3.36 Å) and 8 Ge (4 at 3.25 and 4 at 3.26 Å)", "Y2": "8 Ge (4 at 3.23 and 4 at 3.25 Å), 4 Ir at 3.25 Å and 4 Pd at 3.32 Å [1 more Ge at 3.88 Å]", "Ir": "5 Ge (1 at 2.40 and 4 at 2.46 Å) and 4 Y at 3.25 Å", "Pd1": "5 Ge (1 at 2.42 and 4 at 2.49 Å) and 4 Y at 3.22 Å", "Pd2": "4 Ge (2 at 2.51 and 2 at 2.53 Å), 4 Pd at 3.01 Å and 4 Y (2 at 3.32 and 2 at 3.36 Å)", "Ge1": "1 Ir at 2.40 Å, 4 Pd at 2.53 Å and 4 Y at 3.23 Å", "Ge2": "5 Pd (1 at 2.42 and 4 at 2.51 Å) and 4 Y at 3.26 Å [1 more Y at 3.88 Å]", "Ge3": "2 Ir at 2.46 Å, 2 Pd at 2.49 Å, 4 Ge at 3.01 Å and 4 Y at 3.25 Å"}, "shortest_distances_of_other_pairs_Å": {"Ir–Pd": 3.93}, "lowest_mixture_of_other_formulas": [{"formula": "YPd2Ge2", "space_group": "I4/mmm", "share_of_atoms": 0.542, "formation_energy_eV_per_atom": -0.837, "structure_is_by_analogy": true}, {"formula": "YIrGe2", "space_group": "Immm", "share_of_atoms": 0.167, "formation_energy_eV_per_atom": -0.875, "structure_is_from": "the Materials Project"}, {"formula": "YPd5Ge3", "space_group": "Pnma", "share_of_atoms": 0.15, "formation_energy_eV_per_atom": -0.719, "structure_is_by_analogy": true}, {"formula": "Y4Ir7Ge6", "space_group": "Im-3m", "share_of_atoms": 0.142, "formation_energy_eV_per_atom": -0.942, "structure_is_by_analogy": true}], "energy_above_that_mixture_meV_per_atom": 29}, "structure": {"cell": {"a": 4.253, "c": 10.063}, "sites": [["Y", "1a", 0, 0, 0], ["Y", "1b", 0.5, 0.5, 0.5111], ["Ir", "1a", 0, 0, 0.6327], ["Pd", "1b", 0.5, 0.5, 0.8846], ["Pd", "2c", 0.5, 0, 0.2579], ["Ge", "1a", 0, 0, 0.3944], ["Ge", "1b", 0.5, 0.5, 0.1255], ["Ge", "2c", 0.5, 0, 0.7556]], "relaxed_in": "r²SCAN", "before_relaxation": {"source": "a guess, made by putting other elements into another crystal's structure, and relaxing or resizing it with learned potentials", "space_group": "P4mm", "cell": {"a": 4.232, "c": 10.116}, "sites": [["Y", "1a", 0, 0, 0], ["Y", "1b", 0.5, 0.5, 0.4985], ["Ir", "1a", 0, 0, 0.6259], ["Pd", "1b", 0.5, 0.5, 0.8798], ["Pd", "2c", 0.5, 0, 0.2516], ["Ge", "1a", 0, 0, 0.3892], ["Ge", "1b", 0.5, 0.5, 0.1185], ["Ge", "2c", 0.5, 0, 0.7495]]}}, "notes_on_the_results": {"notes": ["The formation energy is relative to hcp Y (ferromagnetic in r²SCAN, unlike the real metal; the moments lower that metal by about 40 meV per Y atom), fcc Ir, fcc Pd (ferromagnetic in r²SCAN, unlike the real metal; the moments lower that metal by about 10 meV per Pd atom) and diamond Ge.", "The relaxed crystal is itself among the listed phases, one built by analogy with a form of La₂IrPd₃Ge₄.", "No lower state came from starting with parallel spins."]}, "run_times": {"relaxation_and_ground_state": ["The learned potential PET-MAD, first guess at the structure, which DFT may not use (10 atoms): 13 s on 4 vCPUs (AMD EPYC).", "r²SCAN single point, 5 runs (10 atoms): from 12 s (192 k-points, light settings) to 26 s (486 k-points) on 4 vCPUs (AMD EPYC), summing to 93 s.", "r²SCAN relaxation (10 atoms, 200 k-points, 5 steps): 29 s on 4 vCPUs (AMD EPYC).", "r²SCAN relaxation (10 atoms, 486 k-points, 4 steps): 19 s on 16 vCPUs (AMD EPYC).", "r²SCAN single point with band energies (10 atoms, 256 k-points, bands at 126 k-points): 14 s on 16 vCPUs (AMD EPYC).", "r²SCAN single point with density of states (10 atoms, 147 k-points, 1,176-point k-mesh for the density of states): 33 s on 4 vCPUs (AMD EPYC).", "r²SCAN+SOC single point with density of states (10 atoms, 147 k-points, 1,176-point k-mesh for the density of states): 36 s on 16 vCPUs (AMD EPYC).", "Together these used 30 vCPU-minutes."]}}